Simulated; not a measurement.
{"formula": "Y6BiP3Se2", "space_group": "C2/m", "property": "orbital make-up of the electronic states", "method": {"name": "r²SCAN, with Löwdin's projections of the states", "program": "our DFT code", "known_error": "In our tests on 61 crystals, our DFT code and VASP agreed within 0.05 eV on a centre and 1 point on a share nine times in ten, but another choice of orbitals often changes a share by 10 to 60% of itself, and typically moves a centre by 0.1 eV, or by 0.3 for an early metal's d and 0.7 for a metal's p."}, "notes": ["Our DFT code projects the states on free atoms' orbitals, made orthogonal by Löwdin's method, and our own script averages over energy, so counts and shares are approximate.", "A shell's centre is the mean energy of the middle 80% of its filled states, over all its element's atoms, and its marks are the means around their 10% and 90% points. Its count includes its share of the bonds, so a formally empty shell has one too.", "Energies are from the Fermi level, and states are counted down to −17 eV. A shell may have gaps between its marks, so its centre is a mean and needn't be a level. Weight in a distant band can pull a mark far out, and the centre too.", "Densities of states are of both spins, and are converged to about 5%, except beside narrow peaks and in dips. Those at the Fermi level are averaged over about 0.1 eV, so beside a steep edge they take in its tail.", "The rest of the states lies in shells that aren't named, such as most elements' outer s, or in no orbital, as between the atoms. Most metals' empty p shells aren't projected on, so their neighbours' counts and shares take in part of that weight.", "The d shell of Y is wide enough to take in part of the neighbours' states, so its weight in the filled states and at the Fermi level can be too high.", "These states are calculated without spin–orbit coupling, which would split Bi 6p and Se 4p."], "values": {"filled_shells": {"Y 4d": {"electrons_per_atom": 2.0, "centre_eV": null, "lower_mark_eV": null, "upper_mark_eV": -0.7}, "Bi 6s": {"electrons_per_atom": 1.5, "centre_eV": -11.21, "lower_mark_eV": -11.6, "upper_mark_eV": -10.3}, "Bi 6p": {"electrons_per_atom": 3.8, "centre_eV": -2.5, "lower_mark_eV": -4.4, "upper_mark_eV": -1.4}, "P 3p": {"electrons_per_atom": 4.0, "centre_eV": -3.32, "lower_mark_eV": -4.5, "upper_mark_eV": -2.4}, "Se 4p": {"electrons_per_atom": 4.7, "centre_eV": -4.52, "lower_mark_eV": -5.4, "upper_mark_eV": -3.1}}, "states_at_the_fermi_level_per_eV_per_atom": 0.32, "mean_states_per_eV_per_atom_in_ranges_from_the_fermi_level": {"−1.5 to 0 eV": 0.15, "−0.3 to 0 eV": 0.26, "0 to 0.3 eV": 0.34, "0 to 1.5 eV": 0.43}, "shares_at_the_fermi_level_percent": {"Y 4d": 82, "P 3p": 5, "Bi 6p": 4, "Se 4p": 4, "the rest": 6}, "states_at_the_fermi_level_per_eV_per_atom_of_its_element": {"Y 4d": 0.52, "Bi 6s": 0.002, "Bi 6p": 0.15, "P 3p": 0.064, "Se 4p": 0.073}}, "structure": {"cell": {"a": 18.001, "b": 4.088, "c": 8.286, "beta": 104.27}, "sites": [["Y", "4i", 0.1627, 0, 0.5944], ["Y", "4i", 0.1742, 0, 0.0737], ["Y", "4i", 0.4961, 0, 0.2692], ["Bi", "2a", 0, 0, 0], ["P", "2c", 0, 0, 0.5], ["P", "4i", 0.3332, 0, 0.1689], ["Se", "4i", 0.3312, 0, 0.6634]], "relaxed_in": "r²SCAN", "starting_structure": "a calculated one from the Alexandria database"}, "ground_state": {"method": "r²SCAN", "program": "our DFT code", "energy_above_hull_meV_per_atom": 35, "magnetic_order": "none"}, "notes_on_the_results": {"notes": ["Part of Y 4d lies far down, among the s bands, which pull its lower mark down to −9.4 eV, and can pull its centre too, which comes out at −3.57 eV, so neither is given as a value.", "Within 1.5 eV of the Fermi level the density of states, per eV and atom and averaged over about 0.1 eV, is highest (0.62) at the upper end of that range. Within 1.5 eV of the Fermi level it is lowest (0.088) at −0.85 eV."]}, "run_times": {"this_property": ["Our DFT code, r²SCAN single point with density of states (12 atoms, 405 k-points, 2,312-point k-mesh for the density of states): 1.7 min on 16 vCPUs (AMD EPYC)."]}}